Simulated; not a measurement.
{"formula": "YPtGa", "space_group": "Pnma", "property": "surface energy and work function", "of": {"face": "(0 0 1)", "termination": "Y, with Pt at 0.81 Å beneath it as cut"}, "method": {"name": "r²SCAN on a slab", "program": "dft", "known_error": "In our r²SCAN tests, work functions were 0.2 eV too low on average and up to 0.7 (37 faces of 16 crystals), and five elements' mean surface energies within 21% of measurement; compounds' are untested."}, "notes": ["The surface stress is rough: in our test on one face of a metal, it went from 0.8 to 1.9 N/m with the mesh and the thickness.", "The cut breaks 19.6 Y–Ga (3.07 to 3.08 Å), 19.6 Y–Pt (3.06 to 3.40 Å), 6.5 Pt–Ga (2.60 Å) and 6.5 Y–Y (3.55 Å) bonds per nm², for the two new faces together.", "The slab is bare and stoichiometric. A learned potential (PET-OMat) chose its cut and starting positions, from which r²SCAN relaxed it. A reconstruction may have been missed, and no other thickness was tried.", "The values leave out spin–orbit coupling."], "caution": "The crystal's structure or ground state is in some doubt; see the notes after the results.", "structure": {"cell": {"a": 6.942, "b": 4.419, "c": 7.605}, "sites": [["Y", "4c", 0.0126, 0.25, 0.2008], ["Pt", "4c", 0.281, 0.25, 0.9052], ["Ga", "4c", 0.1761, 0.25, 0.5777]], "relaxed_in": "r²SCAN", "starting_structure": "a calculated one from the Materials Project", "slab": {"atoms": 24, "thickness_A": 15.2, "surface_cell": {"a": 4.42, "b": 6.94, "gamma": 90.0}}}, "values": {"surface_energy_J_per_m2": 1.61, "work_function_eV": 3.17, "tensile_surface_stress_averaged_over_directions_N_per_m": 1.8, "outer_atoms_move_out_from_slab_middle_A": {"Y": -0.22}}, "ground_state": {"method": "r²SCAN", "program": "dft", "energy_above_hull_meV_per_atom": 0, "magnetic_order": "none"}, "notes_on_the_results": {"notes": ["The remaining notes are on the crystal's structure and ground state.", "Learned potentials relaxed some other structures of this formula and put them higher, and DFT didn't calculate them, so one may still be lower."]}, "run_times": {"this_property": ["The learned potential PET-OMat, first guess at the structure, which DFT may not use (12 atoms): 11 s on 4 vCPUs (AMD EPYC).", "The learned potential PET-OMat, screening and relaxations of candidate slabs, 3 runs (at most 112 atoms): from 38 s (1 face) to 3.0 min (13 faces) on 16 vCPUs, summing to 4.6 min.", "r²SCAN relaxation in a fixed cell, 3 runs (cell with vacuum): from 27 s (24 atoms, 45 k-points, 5 steps) to 66 s (36 atoms, 36 k-points, 5 steps) on 16 vCPUs (AMD EPYC), summing to 2.4 min.", "r²SCAN single point, 6 runs: from 18 s (12 atoms, 936 k-points) to 79 s (24 atoms, 104 k-points, cell with vacuum) on 16 vCPUs, summing to 4.1 min.", "Together these used 3.0 vCPU-hours.", "These runs were for 3 cuts of its faces together."]}}